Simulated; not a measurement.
{"formula": "Li2Sr2Ge3", "space_group": "Cmcm", "property": "plasma frequency and Fermi velocity", "method": {"name": "r²SCAN", "program": "The DFT code and BoltzTraP2 26.3.1", "known_error": "In our tests on 28 metals, its plasma frequencies missed the measured ones by 13% in the median and were mostly too high, most of all in the magnets Fe and FeSn, at 1.7 and 2.6 times the measured."}, "notes": ["BoltzTraP2 interpolated the bands from 288 irreducible k-points. The sums over the Fermi surface are at 300 K, without spin–orbit coupling. The plasma frequency is Drude's, unscreened. All electrons are taken to have one mean free path λ, which isn't calculated. Correlations that make electrons heavier are left out."], "structure": {"cell": {"a": 4.627, "b": 19.8, "c": 7.148}, "sites": [["Li", "8f", 0, 0.1891, 0.0579], ["Sr", "4c", 0, 0.3399, 0.25], ["Sr", "4c", 0, 0.5578, 0.25], ["Ge", "4c", 0, 0.7218, 0.25], ["Ge", "8f", 0, 0.056, 0.5769]], "relaxed_in": "r²SCAN", "starting_structure": "a calculated one, made by putting other elements into a structure from the Materials Project or the Crystallography Open Database and relaxing it with the learned potential PET-OMat"}, "values": {"plasma_frequency_eV": 2.6, "rms_fermi_velocity_1e5_m_per_s": 3.95, "resistivity_times_mean_free_path_1e-16_ohm_m2": 31.2, "lowest_plasma_frequency_eV": 1.93, "highest_plasma_frequency_eV": 3.22, "resistivity_times_mean_free_path_along_best_axis_1e-16_ohm_m2": 20.8, "resistivity_times_mean_free_path_along_worst_axis_1e-16_ohm_m2": 61.2}, "ground_state": {"method": "r²SCAN", "program": "dft", "energy_above_hull_meV_per_atom": 17, "magnetic_order": "none"}, "notes_on_the_results": {"notes": ["The plasma frequency is 3.22 eV along a, 2.49 along c and 1.93 along b, with a root mean square of 2.60. On their own k-mesh, these sums have 0.39 states per eV and atom at the Fermi level.", "The resistivity times λ is 20.8 × 10⁻¹⁶ Ω m² along a, 31.7 along c and 61.2 along b, with a harmonic mean of 31.2."]}, "run_times": {"this_property": ["r²SCAN single point with band energies, 5 runs (14 atoms, 162 k-points): from 18 s (bands at 136 k-points) to 31 s (bands at 320 k-points) on 16 vCPUs (Intel Xeon), summing to 1.9 min.", "BoltzTraP2, band interpolation and Boltzmann transport, 3 runs (14 atoms, 7 bands): from 2 s (288 irreducible k-points) to 3 s (136 irreducible k-points) on 4 vCPUs (AMD EPYC), summing to 8 s.", "Together these used 31 vCPU-minutes."]}}